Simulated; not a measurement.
{"formula": "SrAg0.5Rh1.5Ge2", "space_group": "I4/mmm", "property": "random alloy", "of": {"alloy": "Sr(Ag1-xRhx)2Ge2", "x": 0.75}, "method": {"name": "r²SCAN on a special quasirandom cell of 60 atoms, at 0 K and without the entropy of mixing", "program": "The DFT code, and icet 4.0 for the arrangement", "known_error": "We have no test on such alloys, and in our tests on eight alloys of two metals, the mixing energy missed the measured or fitted one by 17 meV per atom on average, and by 48 in Cu–Au."}, "notes": ["Neither end member was found to have moments, and the cell was calculated without spin.", "The distances are means over each shared site's 4 nearest atoms.", "The formation energy is relative to fcc Sr (ferromagnetic in r²SCAN, unlike the real metal; the moments lower that metal by about 8 meV per Sr atom), fcc Ag, fcc Rh and diamond Ge."], "values": {"mixing_energy_meV_per_atom": 63.1, "interaction_parameter_eV_per_shared_site": 0.842, "formation_energy_eV_per_atom": -0.665, "density_g_per_cm3": 7.47, "volume_Å3_per_atom": 19.61, "volume_above_vegards_law_percent": -0.3, "mean_nearest_neighbour_distances_Å": {"Ag–Ge": 2.59, "Rh–Ge": 2.47}}, "structure": {"cell": {"a": 4.28, "c": 10.703}, "sites": [["Sr", "2a", 0, 0, 0], [{"Ag": 0.25, "Rh": 0.75}, "4d", 0, 0.5, 0.25], ["Ge", "4e", 0, 0, 0.3706]], "relaxed_in": "r²SCAN", "starting_structure": "one between the relaxed SrAg2Ge2 and SrRh2Ge2, both begun in the structure of SrAg2Ge2, which is a measured one from the Crystallography Open Database"}, "ground_state": {"method": "r²SCAN", "program": "dft", "energy_above_hull_meV_per_atom": 63}, "notes_on_the_results": {"notes": ["The mixing energy takes the end members on their usual meshes, and would be 62.4 meV per atom with them on the cell's own k-points. In our tests on small cells of metals, the k-points left errors of up to 4 meV per atom in the mixing energy.", "The structure is the supercell's average, in SrAg2Ge2's symmetry, and the atoms lie up to 0.19 Å from its sites. A learned potential took the relaxation's first steps, and DFT finished it."]}, "run_times": {"this_property": ["r²SCAN single point, 5 runs (5 atoms): from 6 s (288 k-points, light settings) to 11 s (864 k-points) on 4 vCPUs (AMD EPYC), summing to 43 s.", "r²SCAN relaxation (5 atoms, 400 k-points, 5 steps): 12 s on 4 vCPUs (AMD EPYC).", "r²SCAN single point with band energies (5 atoms, 400 k-points, bands at 184 k-points): 13 s on 4 vCPUs (AMD EPYC).", "The learned potential PET-MAD, first guess at the structure, which DFT may not use (5 atoms): 8 s on 4 vCPUs (AMD EPYC).", "r²SCAN single point, 8 runs (5 atoms): from 7 s (100 k-points, spin-polarised) to 22 s (960 k-points) on 4 vCPUs (AMD EPYC), summing to 91 s.", "r²SCAN single point (60 atoms, 80 k-points): 3.8 min on 16 vCPUs (AMD EPYC).", "r²SCAN relaxation, 2 runs (5 atoms, 6 steps): 8 s (147 k-points) and 10 s (400 k-points) on 4 vCPUs (AMD EPYC).", "r²SCAN relaxation (60 atoms, 36 k-points, 5 steps): 3.2 min on 16 vCPUs (AMD EPYC).", "r²SCAN single point with band energies (5 atoms, 512 k-points, bands at 187 k-points): 14 s on 4 vCPUs (AMD EPYC).", "The learned potential PET-MAD, relaxations of the shaken end members, with the choice of their supercell (60 atoms): 29 s on 4 vCPUs (AMD EPYC).", "icet and the learned potential PET-MAD, search for a special quasirandom structure, and its relaxation to start DFT from (60 atoms): 44 s on 4 vCPUs (AMD EPYC).", "Together these used 2.2 vCPU-hours.", "Its runs, timed or not, include those on its pure end members."]}}